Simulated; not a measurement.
{"formula": "Mn2MoGe", "space_group": "I4/mmm", "property": "magnetic moments under pressure", "method": {"name": "r²SCAN, from cells of slightly less and more volume with the shape and atoms relaxed, at 0 K", "program": "dft", "known_error": "In our tests of r²SCAN on three strongly magnetic metals, the net moment's fall with pressure was within 12% of the measured one in two of them, but three times too small in YFe₂, and in 29 crystals whose d ln m/d ln V was 1 or more, another meta-GGA found no magnetic order in half, and typically differed by a factor of two in the rest."}, "notes": ["r²SCAN can give V, Cr or Mn moments that are too large, or that the real metal lacks, and may then make it far too soft. In one test, on ten metals in which a third or more of the atoms were of those elements and had at least 1 μB, three bulk moduli were 24 to 43% below the measured ones, and the rest within 18%.", "The remaining notes are on the crystal's structure and ground state.", "r²SCAN can give a metal moments that are too large, or that the real one lacks, and can choose the wrong order.", "r²SCAN's large moments on Mn made several metals' volumes over 5% too large in our tests."], "caution": "Some of these results are doubtful; see the notes after them.", "values": {"log_moment_slope_with_log_volume": 0.98, "hydrostatic_bulk_modulus_GPa": 131}, "structure": {"cell": {"a": 3.727, "c": 8.207}, "sites": [["Mn", "4d", 0, 0.5, 0.25], ["Mo", "2a", 0, 0, 0], ["Ge", "2b", 0, 0, 0.5]], "relaxed_in": "r²SCAN", "starting_structure": "a calculated one from the Alexandria database"}, "ground_state": {"method": "r²SCAN", "program": "dft", "energy_above_hull_meV_per_atom": 109, "magnetic_order": "antiferromagnetic"}, "notes_on_the_results": {"notes": ["With 2% less and more volume (steps of 0.02 in ln V), and the shape and atoms relaxed, in the same magnetic order, the pressure changes by +2.74 and −2.50 GPa, which is a bulk modulus of 131 GPa. Each 1% of volume changes a by 0.24% and c by 0.52%.", "The integral of the spin density's size, which is 1.95 μB per atom, changes by −2.00% when squeezed and by +1.92% when stretched, so d ln m/d ln V is 0.98.", "In this method a strain lowers the structure's energy, so it is mechanically unstable, and these results are for it with its symmetry kept.", "The remaining notes are on the crystal's structure and ground state.", "The crystal's relaxation began in space group Fm-3m with 4 atoms in the primitive cell, and didn't keep that symmetry.", "Against the structure on which the magnetic orders were first compared, the lowest one's relaxation strains the crystal by up to 24.9%."]}, "run_times": {"this_property": ["r²SCAN relaxation in a fixed cell, 7 runs (8 atoms, 768 k-points, spin-polarised, 1 step): 7 to 17 s each on 16 vCPUs, summing to 82 s."]}}